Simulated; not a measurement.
{"formula": "CsPaSb2", "space_group": "R-3m", "property": "Bader charges", "method": {"name": "r²SCAN+rVV10, with Bader's analysis of the density", "program": "our DFT code", "known_error": "In our tests on over 100 crystals, our DFT code's and VASP's mean charges of an element differed by 0.01 e in the median, and by about 0.3 e at most, in perchlorates, where our DFT code's match a calculation with all the electrons."}, "notes": ["A Bader charge is not an oxidation state: in a salt it's usually smaller, and in an alloy it also counts how the atoms share the space.", "Our own script averages the atoms' charges, and gives any maximum of the density on a bond between two like atoms of a non-metal or metalloid to those atoms.", "The values leave out spin–orbit coupling.", "The remaining notes are on the crystal's structure and ground state.", "Few compounds of Pa have been made, so a missing competing phase is likelier than usual.", "Without spin–orbit coupling, a narrow gap in r²SCAN+rVV10 of a compound of Sb, Te, Hg or Tl can be too wide as well as too narrow.", "With spin–orbit coupling a gap in r²SCAN+rVV10 is usually too narrow, so it needn't be nearer the real one than the gap without."], "values": {"mean_charges_e": {"Cs": 0.72, "Pa": 1.68, "Sb": -1.2}, "mean_basin_volumes_Å3": {"Cs": 41.2, "Pa": 24.4, "Sb": 45.9}}, "structure": {"cell": {"a": 4.541, "c": 26.431}, "sites": [["Cs", "3a", 0, 0, 0], ["Pa", "3b", 0, 0, 0.5], ["Sb", "6c", 0, 0, 0.2266]], "relaxed_in": "r²SCAN+rVV10", "starting_structure": "a calculated one from the Alexandria database"}, "ground_state": {"method": "r²SCAN+rVV10", "program": "our DFT code", "energy_above_hull_meV_per_atom": 32, "magnetic_order": "none"}, "run_times": {"this_property": ["Our DFT code, r²SCAN+rVV10 single point with Bader charges (4 atoms, 256 k-points): 29 s on 4 vCPUs (Intel Xeon)."]}}